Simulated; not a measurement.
{"material": "amorphous SiO₂/largely crystalline HfO₂ with an oxide layer of Tb", "family": "dipole layers between amorphous silica and largely crystalline hafnia", "design": {"dopant": "Tb", "codopant": null, "share": 50}, "added_cations_1e14_per_cm2": {"Tb": 7.26}, "method": "Learned potentials made this structure. NEP89 quenched the two films, and PET-MAD relaxed them, and then, with every mass set to 25 u, melted the middle of the stack at 5000 K, held it at 3200 K for 4.5 ps, cooled it to 1400 K in 9 ps and then to 100 K, and relaxed it. r²SCAN in our DFT code at 500 eV (PAW, Γ point, dipole correction) then relaxed it for up to 12 steps, towards 0.12 eV/Å. Atoms tagged 0 stayed where the potentials put them, and those tagged 2 moved as one body. The undoped stacks' and crystalline oxides' values were calculated beforehand in our DFT code, with the same PAW files. A threshold shift is the vacuum step of a blank, which is the same stack with a layer of HfO₂, less this stack's. The learned potential is poor for open 4f shells, so it melted Y in place of Tb, and only the DFT relaxation tells the two apart. There Tb is trivalent, with its 4f electrons held in the core, so their levels are left out of the gap.", "check_against_measurements": "This method missed its check: for six elements, differences between mean shifts were 0.32 V off, where 0.25 was allowed and predicting no change gives 0.44. That supports a large change's direction, and not its size. The other quantities are unchecked. No measured shift was compared for Tb.", "limits": "There is no silicon channel, gate metal or fixed charge, and the layer was put at the interface by hand. The potentials have no explicit long-range electrostatics. PET-MAD's energies favour large dipoles more than r²SCAN's do, so it probably exaggerates differences between layers. The slab's free faces can set its gap. The melt's height is fixed by an assumed volume for each oxide, which the added thickness mostly repeats.", "note": "This is one small glass. Its step scatters from glass to glass by 0.6 to 1.2 V, depending on the layer, so only the mean of many is a prediction. A state's shares are as our DFT code divides it among the atoms, and another division would give other shares.", "caution": "Some of these results are doubtful; see the notes after them.", "zero_of_the_shifts": "The blank only adds HfO₂ to HfO₂, which should shift nothing, yet its vacuum step lies 0.26 ± 0.05 V from that of the stack with no layer, for an unknown cause. So the zero of these shifts is unsure by about that much, and those from the blank were mostly more negative than the measured ones.", "threshold_shift_of_all_cells_V": {"mean": -0.387, "standard_error": 0.08, "cells": 128, "mean_from_the_stack_with_no_layer": -0.123}, "r2SCAN": {"vacuum_step_hafnia_less_silica_eV": -1.746, "slab_gap_eV": 4.182, "highest_filled_state_shares": {"Si": 0.03, "O": 0.95, "Hf": 0.0, "Tb": 0.02}, "lowest_empty_state_shares": {"Si": 0.0, "O": 0.4, "Hf": 0.6, "Tb": 0.0}, "threshold_shift_V": -0.337, "largest_force_left_eV_per_angstrom": 0.209, "dopants": {"Tb": {"effective_coordination_number": 5.5, "oxygen_bond_angstrom": 2.294, "share_of_its_oxygens_on_Si": 0.52, "share_of_its_oxygens_on_Hf": 0.52}}, "Si_O_Si_bridges": 41, "oxygens_on_one_Si": 14, "O_O_bonds": 0}, "structure_from_the_learned_potentials": {"cell_angstrom": [10.5, 10.5, 29.0], "elements": "Si Si Si O O Si O Si O O O O O Si O Si O Si O O O Si O O Si O O O O O Si Si Si O Si Si O Si O O O O Si O Si O O O O O Si Si O O O Si Si O O O Si O O Si O O O O O O O O Hf O O O Hf O O O O O O O O O O O Hf Hf O O O O Hf O Hf Hf Hf Hf Hf O O O O Hf O Hf O Hf Hf O O O O Hf O O Hf O Hf Hf Hf O O Hf Hf O Hf Hf O O O O Hf O O O O O O O O O Tb Tb O Tb O O O O Tb O O Tb Tb O Tb Tb O O O O", "tags": "10000010011110101010001000001111110011000001101000111111111011110110100012221221221222211111122111212121121212221121112221122111221221211122122111111111111111111111", "positions_angstrom": [[5.866, 3.494, 12.365], [4.351, 6.326, 8.68], [2.448, 8.462, 7.831], [2.838, 4.144, 5.991], [7.627, 9.33, 5.133], [5.653, 1.527, 7.581], [5.127, 0.771, 8.891], [7.677, 0.293, 5.828], [6.146, 0.677, 6.261], [2.536, 6.059, 12.568], [9.592, 5.074, 12.28], [3.964, 6.377, 10.263], [3.923, 10.053, 10.865], [7.079, 5.138, 5.934], [8.799, 7.901, 12.206], [1.261, 4.443, 6.241], [1.324, 3.548, 10.291], [0.442, 7.311, 6.182], [2.703, 2.084, 12.108], [1.574, 8.473, 6.448], [0.241, 3.421, 5.44], [9.214, 2.897, 5.756], [9.067, 2.54, 11.848], [8.537, 1.519, 5.097], [8.112, 7.9, 5.763], [5.745, 7.101, 8.522], [7.882, 7.853, 7.384], [10.353, 6.924, 7.633], [9.334, 4.14, 9.81], [9.601, 8.413, 9.853], [0.175, 7.447, 9.141], [8.212, 8.04, 10.648], [8.754, 4.073, 11.389], [0.545, 6.072, 9.95], [7.291, 6.694, 8.374], [4.309, 4.074, 6.67], [8.513, 9.694, 14.317], [4.441, 8.371, 14.002], [3.362, 9.729, 8.179], [4.557, 2.524, 6.982], [8.149, 4.062, 5.372], [8.451, 0.153, 7.246], [8.473, 1.536, 8.114], [6.969, 9.004, 10.626], [3.7, 0.208, 9.427], [7.405, 5.312, 7.525], [1.472, 8.386, 9.115], [3.285, 7.091, 7.746], [7.002, 2.208, 8.184], [9.685, 7.836, 5.329], [4.848, 2.91, 15.254], [9.503, 1.212, 11.084], [7.902, 6.619, 9.867], [4.654, 4.637, 12.173], [8.785, 0.007, 11.884], [9.218, 9.338, 12.937], [1.891, 2.109, 10.755], [9.052, 1.172, 9.554], [10.106, 7.221, 14.787], [4.376, 4.826, 8.104], [3.988, 6.101, 11.849], [7.155, 4.246, 11.674], [0.624, 1.058, 11.182], [0.382, 4.51, 9.397], [0.984, 4.418, 7.861], [2.603, 1.411, 9.474], [5.833, 3.364, 14.019], [9.368, 2.627, 7.354], [0.313, 9.28, 13.182], [7.318, 6.586, 5.199], [1.026, 5.926, 5.603], [5.529, 4.662, 5.744], [9.411, 1.044, 18.432], [3.88, 6.368, 22.08], [6.368, 1.122, 23.84], [3.88, 9.868, 22.082], [6.434, 3.055, 19.781], [6.41, 6.368, 21.883], [1.163, 6.364, 21.904], [5.117, 4.63, 20.26], [6.367, 4.62, 23.837], [3.568, 1.114, 23.9], [5.58, 1.096, 20.1], [8.807, 8.116, 23.903], [1.122, 4.615, 23.86], [6.367, 8.125, 23.833], [9.137, 2.861, 22.088], [2.404, 4.652, 19.598], [6.393, 9.695, 19.71], [3.198, 7.8, 17.311], [5.121, 8.194, 20.292], [9.806, 4.492, 16.603], [2.467, 5.697, 16.964], [6.409, 9.875, 21.879], [2.419, 6.365, 23.483], [5.82, 9.916, 17.824], [1.163, 6.28, 19.838], [6.031, 6.424, 19.714], [10.255, 1.113, 22.383], [1.633, 9.761, 19.625], [7.66, 9.866, 23.468], [2.391, 7.736, 19.31], [1.164, 9.866, 21.902], [2.666, 2.804, 17.735], [3.248, 2.986, 14.821], [2.419, 2.864, 23.483], [4.698, 6.447, 18.204], [10.252, 4.613, 22.386], [7.479, 7.782, 19.446], [7.66, 6.366, 23.47], [2.419, 9.865, 23.484], [9.136, 9.864, 22.086], [0.065, 8.146, 20.287], [10.383, 4.525, 20.213], [6.412, 2.864, 21.88], [9.197, 8.322, 18.647], [1.229, 5.015, 14.739], [5.22, 2.999, 18.299], [7.66, 2.862, 23.469], [3.567, 8.115, 23.899], [4.998, 4.618, 22.364], [0.41, 6.171, 16.18], [3.879, 4.523, 18.05], [1.164, 2.86, 21.901], [3.883, 2.867, 22.084], [9.26, 4.356, 18.503], [1.524, 2.691, 19.704], [1.374, 7.988, 16.552], [4.997, 8.119, 22.362], [5.0, 1.118, 22.363], [0.171, 2.7, 18.169], [1.123, 8.117, 23.86], [8.806, 4.612, 23.901], [0.198, 9.865, 18.201], [10.253, 8.116, 22.385], [10.181, 6.395, 18.344], [0.128, 1.121, 20.236], [1.014, 0.938, 15.142], [1.124, 1.117, 23.86], [8.81, 1.112, 23.902], [8.817, 0.749, 16.598], [9.137, 6.365, 22.091], [3.566, 4.617, 23.898], [5.731, 9.374, 14.023], [7.006, 10.14, 15.889], [1.93, 0.388, 13.209], [2.976, 9.709, 17.958], [10.36, 9.516, 15.682], [8.195, 2.583, 18.976], [4.79, 4.317, 16.163], [7.429, 4.981, 19.129], [2.664, 1.044, 19.782], [3.366, 5.307, 14.635], [4.134, 7.53, 15.414], [8.608, 8.568, 16.833], [5.811, 10.364, 11.83], [4.219, 1.04, 17.976], [5.279, 1.503, 15.931], [1.235, 2.899, 15.963], [0.365, 6.548, 12.881], [4.762, 7.186, 12.844], [3.152, 9.241, 13.668], [5.774, 1.999, 11.816], [8.308, 10.145, 19.366]]}, "structure_after_r2SCAN": {"cell_angstrom": [10.5, 10.5, 29.0], "elements": "Si Si Si O O Si O Si O O O O O Si O Si O Si O O O Si O O Si O O O O O Si Si Si O Si Si O Si O O O O Si O Si O O O O O Si Si O O O Si Si O O O Si O O Si O O O O O O O O Hf O O O Hf O O O O O O O O O O O Hf Hf O O O O Hf O Hf Hf Hf Hf Hf O O O O Hf O Hf O Hf Hf O O O O Hf O O Hf O Hf Hf Hf O O Hf Hf O Hf Hf O O O O Hf O O O O O O O O O Tb Tb O Tb O O O O Tb O O Tb Tb O Tb Tb O O O O", "tags": "10000010011110101010001000001111110011000001101000111111111011110110100012221221221222211111122111212121121212221121112221122111221221211122122111111111111111111111", "positions_angstrom": [[6.084, 3.288, 12.214], [4.351, 6.326, 8.68], [2.448, 8.462, 7.831], [2.838, 4.144, 5.991], [7.627, 9.33, 5.133], [5.653, 1.527, 7.581], [5.182, 0.702, 8.87], [7.677, 0.293, 5.828], [6.146, 0.677, 6.261], [2.888, 5.978, 12.646], [9.766, 4.895, 12.293], [4.009, 6.292, 10.262], [3.796, 10.1, 10.834], [7.079, 5.138, 5.934], [8.98, 7.726, 12.112], [1.261, 4.443, 6.241], [1.48, 3.662, 10.324], [0.442, 7.311, 6.182], [2.78, 2.051, 12.076], [1.574, 8.473, 6.448], [0.241, 3.421, 5.44], [9.214, 2.897, 5.756], [9.201, 2.39, 11.85], [8.537, 1.519, 5.097], [8.112, 7.9, 5.763], [5.745, 7.101, 8.522], [7.882, 7.853, 7.384], [10.353, 6.924, 7.633], [9.453, 4.044, 9.799], [9.567, 8.431, 9.756], [0.172, 7.463, 9.122], [8.261, 7.972, 10.64], [8.921, 3.93, 11.382], [0.55, 6.094, 9.963], [7.291, 6.694, 8.374], [4.309, 4.074, 6.67], [9.202, 9.421, 14.23], [5.058, 8.091, 13.89], [3.362, 9.729, 8.179], [4.557, 2.524, 6.982], [8.149, 4.062, 5.372], [8.451, 0.153, 7.246], [8.473, 1.536, 8.114], [7.017, 8.932, 10.704], [3.713, 0.261, 9.372], [7.405, 5.312, 7.525], [1.483, 8.381, 9.122], [3.285, 7.091, 7.746], [7.002, 2.208, 8.184], [9.685, 7.836, 5.329], [5.404, 2.531, 15.126], [9.661, 1.113, 11.012], [7.925, 6.57, 9.85], [4.85, 4.435, 12.125], [9.147, -0.178, 11.815], [9.646, 9.104, 12.75], [2.01, 2.177, 10.703], [9.054, 1.139, 9.54], [10.713, 6.848, 14.651], [4.376, 4.826, 8.104], [4.268, 5.954, 11.815], [7.312, 4.098, 11.52], [0.783, 1.056, 10.957], [0.458, 4.515, 9.4], [0.984, 4.418, 7.861], [2.748, 1.568, 9.382], [6.243, 3.122, 13.84], [9.368, 2.627, 7.354], [0.758, 8.843, 12.724], [7.318, 6.586, 5.199], [1.026, 5.926, 5.603], [5.529, 4.662, 5.744], [10.053, 0.61, 18.312], [4.555, 5.917, 21.912], [7.043, 0.671, 23.672], [4.556, 9.417, 21.914], [7.055, 2.621, 19.612], [7.085, 5.918, 21.715], [1.838, 5.913, 21.736], [5.749, 4.2, 20.1], [7.042, 4.169, 23.669], [4.243, 0.664, 23.732], [6.21, 0.653, 19.94], [9.482, 7.665, 23.735], [1.797, 4.164, 23.692], [7.042, 7.674, 23.665], [9.812, 2.41, 21.92], [3.033, 4.215, 19.466], [7.048, 9.252, 19.549], [3.776, 7.352, 17.16], [5.768, 7.752, 20.126], [10.31, 4.076, 16.46], [3.061, 5.287, 16.827], [7.084, 9.424, 21.711], [3.094, 5.914, 23.315], [6.46, 9.513, 17.682], [1.79, 5.837, 19.668], [6.662, 5.986, 19.533], [10.93, 0.662, 22.215], [2.268, 9.319, 19.459], [8.335, 9.416, 23.3], [3.028, 7.291, 19.168], [1.839, 9.416, 21.734], [3.271, 2.376, 17.592], [3.807, 2.528, 14.731], [3.094, 2.413, 23.315], [5.328, 6.013, 18.025], [10.927, 4.162, 22.218], [8.117, 7.333, 19.278], [8.335, 5.915, 23.302], [3.094, 9.415, 23.316], [9.812, 9.413, 21.918], [0.709, 7.702, 20.124], [11.025, 4.081, 20.055], [7.087, 2.414, 21.712], [9.832, 7.879, 18.485], [1.771, 4.448, 14.685], [5.843, 2.578, 18.138], [8.335, 2.412, 23.301], [4.242, 7.664, 23.731], [5.674, 4.167, 22.196], [0.976, 5.705, 16.017], [4.483, 4.093, 17.908], [1.839, 2.409, 21.733], [4.558, 2.416, 21.916], [9.863, 3.907, 18.356], [2.166, 2.26, 19.529], [1.94, 7.528, 16.44], [5.672, 7.668, 22.194], [5.675, 0.667, 22.195], [0.792, 2.274, 18.01], [1.798, 7.666, 23.692], [9.481, 4.162, 23.733], [0.836, 9.43, 18.037], [10.928, 7.665, 22.217], [10.8, 5.947, 18.188], [0.791, 0.673, 20.076], [1.61, 0.442, 14.834], [1.799, 0.666, 23.692], [9.485, 0.661, 23.734], [9.526, 0.389, 16.464], [9.812, 5.914, 21.923], [4.241, 4.166, 23.73], [6.421, 8.958, 14.019], [7.65, 9.805, 15.763], [2.35, 0.012, 12.784], [3.577, 9.267, 17.785], [10.993, 9.106, 15.562], [8.811, 2.129, 18.828], [5.347, 3.92, 16.039], [8.045, 4.525, 18.981], [3.304, 0.603, 19.616], [3.862, 4.856, 14.488], [4.595, 7.237, 15.213], [9.2, 8.2, 16.706], [5.756, 10.177, 11.885], [4.84, 0.605, 17.83], [5.94, 1.142, 15.75], [1.755, 2.395, 15.765], [0.684, 6.385, 12.618], [5.244, 6.977, 12.654], [4.031, 9.234, 13.361], [5.889, 1.816, 11.653], [8.962, 9.696, 19.24]]}, "notes_on_the_results": {"known_limit": "Where our DFT code holds a lanthanide's 4f shell in the core, it uses pslibrary's PAW files with an added f projector. That projector was set by agreement with VASP, so a repeat in VASP isn't wholly independent. "}, "run_times": ["melt and quench of 2 cells with the learned potential PET-MAD, 64 runs (164 atoms): 2,140 to 5,360 s each on 4 vCPUs (AMD EPYC, Intel Xeon).", "r²SCAN relaxation in our DFT code, 128 runs (164 atoms): 125 to 1,209 s each on 16 vCPUs (AMD EPYC, Intel Xeon).", "HSE06 single point in our DFT code, 4 runs (164 atoms): 485 to 1,834 s each on 16 vCPUs (AMD EPYC, Intel Xeon)."]}